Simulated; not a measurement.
{"formula": "CuTe2", "space_group": "Pa-3", "property": "electron–phonon coupling and superconductivity", "method": {"name": "Harmonic phonons and their coupling to the electrons by linear response in r²SCAN, without spin–orbit coupling, and then the isotropic Eliashberg equations, with an assumed μ* of 0.13, the conventional value (arXiv:cond-mat/9604124), which we take at the phonons' root mean square energy", "program": "dft", "known_error": "In our tests on 39 superconductors it gave 0.3 to 5.5 times the measured transition temperature, and typically 1.3 times, on 20 its λ was typically 1.5 times the value inferred from experiment, and a few metals that hardly superconduct, or don't, got transitions of up to 12 K."}, "notes": ["The mesh of phonons stands for a supercell 11 Å wide. The electrons' smearing of 0.4 eV, with which the phonons were calculated, can hide a weak charge-density wave. For the sums over the Fermi surface, the phonons and their coupling were interpolated onto a much denser mesh.", "Our own script gets the gap at 0 K, which is Δ and not 2Δ, from the isotropic transition by Mitrović's fit, the coherence length from that gap, and the penetration depth from λ and the plasma energy, as means over directions for a crystal without defects.", "The remaining notes are on the crystal's structure and ground state.", "A real form can lie above another if it is made at high pressure or temperature. DFT can also misrank two forms, as r²SCAN puts rutile above anatase, and hcp Co above bcc."], "caution": "Some of these results are doubtful; see the notes after them.", "structure": {"cell": {"a": 6.638}, "sites": [["Cu", "4a", 0, 0, 0], ["Te", "8c", 0.3792, 0.3792, 0.3792]], "relaxed_in": "r²SCAN", "starting_structure": "a calculated one from the Materials Project"}, "values": {"electron_phonon_coupling_lambda": 0.61, "lambda_by_the_element_that_moves": {"Cu": 0.16, "Te": 0.46}, "three_lowest_branches_share_of_lambda_percent": 21, "most_strongly_coupled_share_of_the_zone_that_gives_half_of_lambda_percent": 46, "superconducting_temperature_K": 1.6, "superconducting_temperature_at_other_mu_star_K": {"0.10": 2.3, "0.16": 1.0}, "superconducting_temperature_anisotropic_K": 1.8, "superconducting_temperature_by_mcmillans_formula_K": 1.8, "superconducting_temperature_by_allen_and_dynes_formula_K": 1.8, "superconducting_gap_meV": 0.25, "gap_spread_percent": 46, "london_penetration_depth_nm": 76, "coherence_length_nm": 220, "sommerfeld_coefficient_with_phonon_enhancement_mJ_per_K2_per_mol_of_formula_units": 6.6, "states_of_both_spins_at_fermi_level_per_eV_per_atom": 0.57, "plasma_energy_eV": 3.3, "root_mean_square_fermi_speed_1e6_m_per_s": 0.42, "coupling_weighted_logarithmic_mean_phonon_energy_meV": 8.8, "coupling_weighted_root_mean_square_phonon_energy_meV": 11, "lambda_times_mean_square_phonon_energy_meV2": 69, "phonon_energy_below_which_half_of_lambda_lies_meV": 8.4, "highest_phonon_energy_meV": 20}, "measured": ["The measured superconducting critical temperature is about 1.3 K, by transport and specific heat, on a single crystal (Shi et al., Chinese Journal of High Pressure Physics, 2024).", "Measured: electron–phonon coupling constant 0.5 (by McMillan's formula, from Tc and the Debye temperature)."], "ground_state": {"method": "r²SCAN", "program": "dft", "energy_above_hull_meV_per_atom": 56, "magnetic_order": "none"}, "notes_on_the_results": {"notes": ["The anisotropic transition temperature is from equations that let the gap vary over the Fermi surface, and follow the density of states away from the Fermi level. At a quarter of that temperature, the middle 90% of the states at the Fermi level have gaps of 0.23 to 0.35 meV, a spread of 46% of their mean.", "With an eighth of the points on the mesh for the Fermi surface, λ comes out 3% lower, and the transition 0.2 K lower. The full mesh's density of states is within 3% of the converged one. The phonons' own mesh wasn't refined. At q = (0.5, 0, 0) and q = (0.5, 0.5, 0.5) in the reciprocal axes of the cell that is given, where a distortion would double the primitive cell, the phonons are merely interpolated, so an instability there could be missed.", "The remaining notes are on the crystal's structure and ground state.", "Another structure of this formula, one built by analogy with a form of AuTe₂, in space group P2/c, lies 20 meV per atom below the crystal."]}, "run_times": {"this_property": ["r²SCAN single point, 2 runs (12 atoms): 5 s (32 k-points) and 18 s (432 k-points) on 4 vCPUs (AMD EPYC).", "r²SCAN relaxation (12 atoms, 128 k-points, 2 steps): 6 s on 16 vCPUs (AMD EPYC).", "r²SCAN DFPT electron–phonon coupling with its ground state, Boltzmann resistivity and Eliashberg equations (12 atoms, 108 k-points, 4-point q-mesh, 2,048-point fine k- and q-mesh): 31 min on 60 vCPUs (Intel Xeon).", "Together these used 31 vCPU-hours."]}}